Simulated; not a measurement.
{"step": "SiC* → C* + Si*", "face": "Mo(321)", "about": "Part of a survey of atoms and small clusters of C, B, Si and P, some with N or O, which a precursor or co-reactant might leave in the thermal atomic layer deposition of Mo on itself. The slab was cut from the crystal at rev-vdW-DF2's lattice (a = 3.149 Å), and is 8.2 Å thick, with its lowest 45% of atoms held. It has narrow (110) terraces, between close-packed steps. In rev-vdW-DF2's tests of this slab with Cl, CO and an adatom, a finer k-mesh than the energies' moved an energy of adsorption by up to 0.02 eV (0.9%), a wider cell (where the site was the same) by 0.010 eV (0.5%), and more held layers by 0.007 eV (0.4%), where the percentages are of those energies' mean size.", "method": "Plane-wave PAW DFT in our DFT code. rev-vdW-DF2 made the structures and vibrations, from starts that learned potentials proposed, and r²SCAN+rVV10, optB88-vdW and RPBE are single points on those structures. optB88-vdW is close kin to rev-vdW-DF2, so their agreement shows little, and RPBE has no dispersion, so it binds large fragments too weakly. A star marks what is adsorbed. Each fragment is alone in its cell on a clean face, where a film that grows is crowded and rough. Energies are electronic, with no zero-point energy unless they say so. The slab is Mo66, with its lowest 30 atoms held, in a cell of 1.11 nm² by 22.5 Å, with a dipole correction. Its k-mesh is 2×2 shifted for structures and 3×3 for energies, which are extrapolated from a Gaussian smearing of 0.2 eV. Each energy had a search for lower electronic states. rev-vdW-DF2's also tested for a magnet, and the other methods have spin only where it found one. Wavenumbers are with the slab held still, so by the reduced mass the stretch of a bond to one of its atoms is too low, by up to about half where that atom is much the lighter. Reactants and products are each at their lowest found, and apart, from runs that aren't among those timed here. Atoms count as bonded within 1.22 times the sum of their covalent radii plus 0.1 Å, and hollows of different stacking aren't told apart.", "search": "The learned potential PET-MAD began 18 scans and 40 guesses with the bonds half made, and refined the lowest, which it also tried at 24 other places. Another learned potential climbed from 32 copies of the lowest tops. DFT tried 3 of the lowest paths, and a lower one may exist. Moves between sites and conformers are taken to be faster than the step. One calculator jumped between all these structures, which is the likely cause of any warning on its trajectory's energy.", "known_errors": ["Against 15 barriers of small molecules on Ru, Rh, Ir and NiAl, derived from measurements (three are those of functionals that match molecular beams, one of them RPBE), the mean absolute error was 0.41 eV (46% of the mean size) in rev-vdW-DF2, 0.50 (55%) in r²SCAN+rVV10, 0.35 (39%) in optB88-vdW and 0.16 (18%) in RPBE. On average rev-vdW-DF2 put the 7 from the gas 0.56 eV (77%) too low, the 5 splittings on the surface 0.29 eV (31%) too low and the 3 recombinations 0.28 eV (22%) too high. In rev-vdW-DF2, 29 differences between them of over 0.2 eV (0.87 on average) were 58% off, and 86% had the right sign. So rev-vdW-DF2 missed our pass mark (0.2 eV and 25%, with differences under 50% off and 85% right in sign). RPBE met it. Trends between faces are barely tested. No measured case had a halogen, a precursor or a large ligand, or was on Mo or a silicide.", "No measured case had B, Si, P, a bare cluster or a C–C scission, and the error in an energy of formation grows with each atom.", "A random 162 steps were searched again on PET-MAD alone, about three times as hard and from another seed. In rev-vdW-DF2 its top was over 0.1 eV lower (about 14% of a typical barrier) in 24, and that much higher in 11. Only 10 of the lower ones were converged saddles that lead to the products, and those were at most 0.5 eV lower.", "As a test of the program alone, VASP made r²SCAN+rVV10 single points on the same structures for 1099 steps of smaller fragments without spin. Its barriers differed from our DFT code's by a mean 0.004 eV (0.6% of their mean size), and by at most 0.03."], "outcome": "The top is a saddle that was converged on DFT's forces, with a negative curvature along its mode. DFT relaxations from its two sides gave the structures before and after it. Those could stop at 0.05 eV/Å, so either may be a shelf and no true minimum.", "top_above_the_reactants_eV": {"rev-vdW-DF2": 0.65, "r²SCAN+rVV10": 0.76, "optB88-vdW": 0.59, "RPBE": 0.67, "range": "0.17 eV, 25% of their mean size (0.17 eV without RPBE)"}, "reaction_energy_eV": {"rev-vdW-DF2": 0.04, "r²SCAN+rVV10": 0.04, "optB88-vdW": 0.0, "RPBE": 0.04, "range": "0.04 eV, of values near zero (0.04 eV without RPBE)", "signs": "too near zero to tell"}, "rates": {"about": "By transition-state theory, at kT/h over the highest in free energy of the top and the two sides, with no tunnelling, diffusion or count of equivalent paths. Where two fragments meet, a constant is per site, and is to be multiplied by both coverages. The adsorbate's atoms vibrate harmonically on a rigid slab, with imaginary modes and those under 50 cm⁻¹ raised to that, which understates the entropy of what is loosely bound.", "°C": [200, 300, 400], "forward": {"rev-vdW-DF2_zero_point_change_to_the_top_eV": -0.02, "rev-vdW-DF2_prefactor_over_the_top_at_300_°C_per_s": "5.2e+12", "log10_rate_constant_per_s": {"rev-vdW-DF2": [6.0, 7.2, 8.0], "r²SCAN+rVV10": [4.8, 6.2, 7.2], "optB88-vdW": [6.7, 7.8, 8.5], "RPBE": [5.8, 7.1, 7.9], "range": [1.9, 1.6, 1.3], "range_without_RPBE": [1.9, 1.6, 1.3]}}, "backward": {"rev-vdW-DF2_zero_point_change_to_the_top_eV": -0.01, "rev-vdW-DF2_prefactor_over_the_top_at_300_°C_per_s": "4.0e+12", "log10_rate_constant_per_s": {"rev-vdW-DF2": [6.1, 7.3, 8.1], "r²SCAN+rVV10": [5.0, 6.4, 7.3], "optB88-vdW": [6.5, 7.6, 8.3], "RPBE": [6.0, 7.2, 8.0], "range": [1.5, 1.2, 1.0], "range_without_RPBE": [1.5, 1.2, 1.0]}}}, "in_rev-vdW-DF2": {"apart": {"SiC*": "C to 4 Mo; Si to 6 Mo", "C*": "C to 4 Mo", "Si*": "Si to 6 Mo"}, "along_the_path": {"before": {"eV_against_the_top_on_the_structures_mesh": -0.66, "parting_C1–Si2_Å": 1.99, "bonded": "C to 4 Mo; Si to 6 Mo"}, "top": {"eV_against_the_top_on_the_structures_mesh": 0.0, "parting_C1–Si2_Å": 3.76, "bonded": "C to 4 Mo; Si to 3 Mo"}, "after": {"eV_against_the_top_on_the_structures_mesh": -0.58, "parting_C1–Si2_Å": 5.03, "bonded": "C to 4 Mo; Si to 6 Mo"}}, "at_the_top": {"bonds_to_the_slab_Å": {"C1–Mo(s)": [2.08, 2.09, 2.12, 2.17], "Si2–Mo(s)": [2.5, 2.55, 2.55]}, "bader_charge_e": -1.44, "bader_charges_e": {"C1": -1.17, "Si2": -0.27}, "work_function_eV": {"clean": 4.45, "with_it": 4.64}, "d_band_centre_of_the_bonded_atoms_when_clean_eV": -0.2, "largest_move_of_a_slab_atom_Å": 0.27, "wavenumbers_cm-1": "88i 244 299 355 475 485", "structure_Å": "C1 0.00 0.00 0.06; Si2 2.77 -2.42 0.84; Mo(s) -1.29 0.77 -1.44; Mo(s) 0.81 -1.21 -1.55; Mo(s) 1.58 1.18 -0.63; Mo(s) -1.13 -1.74 0.07; Mo(s) 2.75 -3.02 -1.59; Mo(s) 3.71 -0.60 -0.68; Mo(s) 0.76 -3.79 0.05"}}, "run_times": ["a search for a fragment's poses with the learned potential PET-MAD (68 atoms): 86 s on 16 vCPUs (Intel Xeon).", "a search for a step's saddles with the learned potential PET-MAD (68 atoms): 279 s on 16 vCPUs (AMD EPYC).", "rev-vdW-DF2 search for a saddle and its ends in our DFT code, with the learned potential PET-MAD choosing the steps (68 atoms): 711 s on 16 vCPUs (AMD EPYC).", "rev-vdW-DF2 relaxation of a slab in our DFT code (66 atoms): 29 s on 16 vCPUs (AMD EPYC).", "rev-vdW-DF2 single point on a slab in our DFT code, with a search for lower electronic states, 3 runs (66 to 68 atoms): 15 to 328 s each on 16 vCPUs (AMD EPYC).", "r²SCAN+rVV10 single point on a slab in our DFT code, with a search for lower electronic states, 2 runs (66 to 68 atoms): 109 to 238 s each on 16 vCPUs (AMD EPYC, Intel Xeon).", "optB88-vdW single point on a slab in our DFT code, with a search for lower electronic states, 2 runs (66 to 68 atoms): 31 to 60 s each on 16 vCPUs (AMD EPYC).", "RPBE single point on a slab in our DFT code, with a search for lower electronic states, 2 runs (66 to 68 atoms): 29 to 125 s each on 16 vCPUs (AMD EPYC, Intel Xeon).", "searches for saddles and their ends with a learned potential, and not DFT (68 atoms): 15 s on one shared H100.", "rev-vdW-DF2 force constants of an adsorbate by finite differences in our DFT code (68 atoms): 320 s on 16 vCPUs (Intel Xeon)."]}